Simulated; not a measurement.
{"formula": "NaCm(SO4)2", "space_group": "P-1", "property": "relaxed structure and formation energy", "method": {"name": "r²SCAN", "program": "dft", "known_error": "On compounds of Pa to Cm in our tests, with or without rVV10, it missed over 50 measured formation enthalpies by 0.07 to 0.08 eV per atom and 147 volumes by 2.2% on average."}, "notes": ["DFT took every step of the relaxation. No distortion of lower symmetry was looked for, except any that an order of spins or orbitals brings, so the crystal may be unstable against one.", "The values with spin–orbit coupling rest on a further run, with no atom moved and the spins started along c. All the others leave it out. With Pa to Cm we haven't tested the coupling's effect on the formation energy against measurement, and it can differ much between functionals and between programs.", "The hull is built from a list of measured and predicted phases of these elements, in the same method. Most of those were relaxed by a learned potential and then loosely by DFT, which in a few left the potential's cell as it was.", "In our tests the cohesive energies of Th to Cm missed by up to 1 eV per atom.", "The density takes Cm's mass number as 247.", "A label such as S1 counts that element's sites, in the structure's order.", "Nearly all the compounds of Cm from which the hull is built are copies of like elements' compounds, so a missing competing phase is likelier than usual.", "Curium has no stable isotope, so this crystal is radioactive.", "The gap in r²SCAN is typically 20 to 30% too narrow, by our tests.", "With spin–orbit coupling a gap in r²SCAN is usually too narrow, so it needn't be nearer the real one than the gap without.", "r²SCAN can choose the wrong magnetic order, or give one to a crystal that really has none."], "caution": "Some of these results are doubtful; see the notes after them.", "values": {"formation_energy_eV_per_atom": -2.187, "energy_above_hull_meV_per_atom": 0, "cohesive_energy_eV_per_atom": 4.98, "band_gap_eV": 4.6, "gap_is_direct": true, "least_direct_gap_eV": 4.6, "density_g_per_cm3": 5.05, "volume_Å3_per_atom": 12.67, "magnetic_order": "antiferromagnetic", "kind_of_order_is_decided_in_this_method": false, "net_moment_μB_per_formula_unit": 0.0, "formation_energy_with_spin_orbit_eV_per_atom": -2.178, "band_gap_with_spin_orbit_eV": 3.85, "dimensions_of_bonding": 3, "is_polar": false, "nearest_neighbours_Å": {"S–O": 1.47, "Cm–O": 2.38, "Na–O": 2.38}, "neighbours": {"Na": "8 O (7 at 2.38 to 2.72 and 1 at 3.11 Å) [1 more O at 3.46 Å]", "Cm": "9 O at 2.38 to 2.64 Å", "S1 and S2": "4 O at 1.47 to 1.50 Å", "O1": "1 S at 1.48 Å, 2 Na at 2.48 and 3.11 Å and 1 Cm at 2.52 Å", "O2, O3, O4, O6 and O7": "1 S at 1.47 to 1.48 Å, 1 Na at 2.38 to 2.62 Å and 1 Cm at 2.40 to 2.64 Å", "O5": "1 S at 1.50 Å and 2 Cm at 2.50 and 2.56 Å", "O8": "1 S at 1.47 Å, 1 Cm at 2.38 Å and 1 Na at 2.72 Å"}, "shortest_distances_of_other_pairs_Å": {"Na–S": 3.13, "Na–Cm": 3.95}, "lowest_mixture_of_other_formulas": [{"formula": "Cm2(SO4)3", "space_group": "C2/c", "share_of_atoms": 0.708, "formation_energy_eV_per_atom": -2.234, "structure_is_by_analogy": true}, {"formula": "Na2SO4", "space_group": "Fddd", "share_of_atoms": 0.292, "formation_energy_eV_per_atom": -1.969, "structure_is_from": "the Materials Project"}], "energy_above_that_mixture_meV_per_atom": -30}, "structure": {"cell": {"a": 6.307, "b": 6.922, "c": 7.102, "alpha": 99.13, "beta": 96.22, "gamma": 90.67}, "sites": [["Na", "2i", 0.0598, 0.1929, 0.2864], ["Cm", "2i", 0.3615, 0.6949, 0.2045], ["S", "2i", 0.1321, 0.3171, 0.7855], ["S", "2i", 0.4362, 0.7868, 0.7141], ["O", "2i", 0.0017, 0.16, 0.8413], ["O", "2i", 0.0178, 0.5267, 0.2489], ["O", "2i", 0.2465, 0.2445, 0.6199], ["O", "2i", 0.2863, 0.7917, 0.5392], ["O", "2i", 0.303, 0.3925, 0.9443], ["O", "2i", 0.3108, 0.7941, 0.8789], ["O", "2i", 0.4106, 0.0442, 0.2538], ["O", "2i", 0.4394, 0.3923, 0.3125]], "relaxed_in": "r²SCAN", "before_relaxation": {"source": "a guess, made by putting other elements into another crystal's structure, with its cell estimated from like compounds, by learned potentials and a fit to DFT's volumes", "space_group": "P-1", "cell": {"a": 6.292, "b": 6.952, "c": 7.133, "alpha": 99.34, "beta": 96.18, "gamma": 90.99}, "sites": [["Na", "2i", 0.0558, 0.194, 0.2877], ["Cm", "2i", 0.3631, 0.6952, 0.2049], ["S", "2i", 0.1309, 0.3177, 0.7862], ["S", "2i", 0.4412, 0.7862, 0.7152], ["O", "2i", 0.0004, 0.1626, 0.8429], ["O", "2i", 0.0188, 0.5291, 0.2504], ["O", "2i", 0.245, 0.2433, 0.623], ["O", "2i", 0.2936, 0.7889, 0.5404], ["O", "2i", 0.3017, 0.3953, 0.9427], ["O", "2i", 0.3149, 0.7933, 0.8774], ["O", "2i", 0.4074, 0.0444, 0.2525], ["O", "2i", 0.4338, 0.3904, 0.3093]]}}, "notes_on_the_results": {"notes": ["The lowest orders that were compared lie within 1 meV per magnetic atom of each other, so in this method the crystal would order only below about 10 K, if at all, unless other pairs of spins couple more strongly.", "Through its 8 O, Na shares edges with 1 Na, 3 Cm and 2 S, and corners with 2 Cm and 4 S. Through its 9 O, Cm shares edges with 3 Na, 1 Cm and 2 S, and corners with 2 Na and 5 S. Through its 4 O, S1 shares edges with 2 Cm, and corners with 4 Na and 1 Cm. Through its 4 O, S2 shares edges with 2 Na, and corners with 4 Cm.", "The formation energy is relative to bcc Na, antiferromagnetic distorted double hcp Cm, orthorhombic S₈ and O₂ molecules.", "Another structure of this formula, one built by analogy with a form of NaNdS₂O₈, in space group P-1 too, lies 5 meV per atom above the crystal, which counts as a tie, and its volume is about 5% smaller.", "The relaxed crystal is itself among the listed phases, one built by analogy with a form of NaNdS₂O₈.", "The magnetic order is undecided, since the lowest states are too close to rank with confidence.", "The gap depends on the order: in r²SCAN and on the same k-points, another state, with a net moment of 7.0 μB per formula unit, has a gap that is 0.17 eV narrower.", "The band gap is direct, at the zone-boundary point k = (0, 0.5, 0). The conduction bands are as low at the zone-boundary point k = (0, 0, 0.5), to within 0.01 eV. Here k is in the reciprocal axes of the conventional cell."]}, "run_times": {"relaxation_and_ground_state": ["r²SCAN single point, 24 runs (spin-polarised): from 8 s (24 atoms, 24 k-points, light settings) to 2.0 min (24 atoms, 144 k-points) on 16 vCPUs, summing to 11 min.", "r²SCAN relaxation (24 atoms, 36 k-points, spin-polarised, 8 steps): 2.4 min on 16 vCPUs (Intel Xeon).", "r²SCAN single point with band energies, 3 runs (24 atoms, spin-polarised): from 38 s (24 k-points, bands at 12 k-points) to 3.8 min (144 k-points, bands at 54 k-points) on 16 vCPUs, summing to 5.6 min.", "r²SCAN+SOC single point with band energies, 2 runs (24 atoms, 24 k-points): 78 s (bands at 12 k-points) and 20 min (with a search for the band edges over many further k-points) on 16 vCPUs (AMD EPYC).", "Together these used 11 vCPU-hours."]}}